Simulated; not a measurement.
{"material": "amorphous Nb₀.₈Si₀.₂O₂.₀₆N₀.₂₃ on GaN", "family": "amorphous insulators on GaN and silicon carbide", "design": {"channel": "GaN", "host": "Nb", "guest": "Si", "share": 0.2, "nitrogen": 0.1}, "what": "band alignment of amorphous Nb₀.₈Si₀.₂O₂.₀₆N₀.₂₃ on GaN(0001)", "method": "The line-up is the mean of 10 stacks in r²SCAN, and the insulator's edges are the median of 5 vibrating cells in dielectric-dependent PBE0. All were quenched with the learned potential PET-MAD. The channel's edges are HSE06's, with spin–orbit coupling. The code is our DFT code, but for the channel's lattice and spin–orbit shift and the permittivity, which are VASP's. The interfaces are abrupt, with no interlayer. A stack has a gap if r²SCAN gives it over 0.3 eV at its one k-point. The others are averaged in, and the barriers are unsound if they are the majority. The optical permittivity is from r²SCAN in VASP.", "check_against_measurements": {"summary": "Barriers for holes were compared with 18 photoemission values from three groups, mostly of simple oxides on GaN. A change of insulator within one group's values was 0.63 eV off, against 1.03 eV for predicting no change, but among the metal oxides alone it was hardly better than predicting no change. Barriers for electrons failed the same check (1.6 eV off, no better than no change), and oxynitrides, the interface's own dipole and the other properties are unchecked.", "properties": {"barrier for holes": {"bar": "missed, with an error in a change of 0.63 eV, where 0.5 was allowed and predicting no change gives 1.03", "least_change_taken_as_resolved": "0.65 eV"}}, "failed": {"barrier for electrons": "an error in a change of 1.63 eV, against a bar of 0.50 and 1.60 for predicting no change"}}, "known_limit": "Against 12 measured cases on GaN and SiC, ten of this method's conduction edges were within about 0.8 eV, as often high as low. MgO's was about 3 eV too low, and that of an oxide of Al and Ti 1.5 eV too high. So a change in the barrier for electrons between insulators was no better than predicting none.", "caveats": ["By our own rule, a cell is partly crystallised if its cations' strongest Bragg peak is over half a perfect crystal's. Glassy ones have 0.15 to 0.4 of it, and some lie between.", "The hybrid's gaps of these glasses can miss those of real films by about 2 eV either way. Silica's is 9.9 eV against a measured 8.9 (Afanas'ev and Stesmans, 2000), and MgO's barriers on GaN are 2.3 eV for holes and 0.1 for electrons, against a measured 1.2 and 2.8 (Supardan and colleagues, 2019)."], "percent_of_stacks_with_a_gap": 100.0, "channel_gap_ev": 3.154, "values": {"electron_barrier_ev": 0.66, "hole_barrier_ev": 1.027, "insulator_gap_ev": 4.842}, "standard_errors_of_sampling": {"electron_barrier_ev": 0.076, "hole_barrier_ev": 0.062, "insulator_gap_ev": 0.067}, "partly_crystallised_but_counted_with_the_rest": {"stacks": "0 of 10", "cells_of_the_glass": "0 of 5"}, "definitions": "The barrier for holes is the channel's valence edge less the insulator's, and that for electrons is the insulator's conduction edge less the channel's. By our own rule, the glass's valence edge passes over one filled level for every 20 anions, which in oxides usually puts it 0.2 to 0.7 eV under the highest, and with nitrogen can put it further. Its conduction edge passes over up to as many empty levels that are spread over fewer than ten atoms.", "run_times": ["r²SCAN and HSE06 on the channel's crystal in our DFT code (4 atoms): 11 s on 16 vCPUs (Intel Xeon).", "melt, quench and vibrations of the glass with PET-MAD, 6 runs (102 atoms): 1,861 to 2,656 s each on 4 vCPUs (AMD EPYC).", "r²SCAN relaxation of the glass in our DFT code, 5 runs (102 atoms): 194 to 635 s each on 16 vCPUs (AMD EPYC).", "levels of the glass in our DFT code, once with HSE06 and twice with dielectric-dependent PBE0, 5 runs (102 atoms): 323 to 523 s each on 16 vCPUs (AMD EPYC).", "r²SCAN relaxation of the glass in our DFT code, with no result: 286 s on 16 vCPUs (AMD EPYC).", "melt and quench of the insulator on the channel with PET-MAD, 10 runs (288 atoms): 863 to 3,225 s each on 16 vCPUs (AMD EPYC, Intel Xeon).", "r²SCAN relaxation of the stack in our DFT code, 10 runs (378 atoms): 411 to 920 s each on 16 vCPUs (AMD EPYC, Intel Xeon)."]}